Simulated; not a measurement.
{"formula": "Ag2RuBr4F2", "space_group": "C2/m", "property": "electric field gradients and quadrupole couplings", "method": {"name": "r²SCAN+rVV10", "program": "dft", "known_error": "In our tests on 74 crystals, none a known magnet or with a U, 83 quadrupole couplings lay typically 10% from the measured ones, but small ones can be far off, and in four salts with nearly degenerate d orbitals Fe's Mössbauer splittings were mostly 1.6 to 3 times too large."}, "notes": ["The gradients are for atoms at rest. Vzz is the tensor's principal value of largest size. A coupling is the size of eQVzz/h, for the isotope's tabulated quadrupole moment Q (Stone, IAEA, INDC(NDS)-0833, 2021).", "The gradients are those of the magnetic state, whose order, uneven filling of the orbitals or slight distortion can give a site a gradient or an asymmetry that the structure's symmetry forbids. Where it makes a site's atoms differ, the largest is given. An NQR line leaves out the hyperfine field of that order, which would split it.", "The remaining notes are on the crystal's structure and ground state.", "Without a U, the gap in r²SCAN+rVV10 of a compound with moments on an open d shell can be several times too narrow.", "r²SCAN+rVV10 can choose the wrong magnetic order, or give one to a crystal that really has none."], "caution": "Some of these results are doubtful; see the notes after them.", "values": {"sites": {"Ag": {"Vzz_1e21_V_per_m2": 3.08, "asymmetry": 0.95}, "Ru": {"Vzz_1e21_V_per_m2": 8.39, "asymmetry": 0.03, "isotope": "101Ru", "quadrupole_coupling_size_MHz": 93.4, "highest_NQR_line_MHz": 28.0}, "Br": {"Vzz_1e21_V_per_m2": 26.6, "asymmetry": 0.34, "Vzz_axis": "towards a neighbouring Ru", "isotope": "79Br", "quadrupole_coupling_size_MHz": 198, "highest_NQR_line_MHz": 101}, "F": {"Vzz_1e21_V_per_m2": 11.5, "asymmetry": 0.06}}}, "structure": {"cell": {"a": 9.799, "b": 7.372, "c": 5.397, "beta": 92.33}, "sites": [["Ag", "4i", 0.3629, 0, 1.129], ["Ru", "2a", 0, 0, 0], ["Br", "8j", 0.1239, 0.238, 0.2468], ["F", "4i", 0.1375, 0, 0.768]], "relaxed_in": "r²SCAN+rVV10", "starting_structure": "a calculated one from the Alexandria database"}, "ground_state": {"method": "r²SCAN+rVV10", "program": "dft", "energy_above_hull_meV_per_atom": 71, "magnetic_order": "antiferromagnetic"}, "notes_on_the_results": {"notes": ["By Löwdin's projections, Br's p orbital along the axis of Vzz holds 1.60 electrons, and the two across it 1.86 each on average. These counts move charge from anions to cations, so they compare only between sites with like neighbours, and to about 0.03 electron. In our tests such counts followed large changes of a gradient, but not always those of about 10%.", "Where the asymmetry is near 1, Vzz's sign and axis say little.", "The remaining notes are on the crystal's structure and ground state.", "The crystal's relaxation moved far from the starting structure.", "The ground state leaves out spin–orbit coupling, which is strong on Ru, and can change or remove the moments, and with them the order and any gap."]}, "run_times": {"this_property": ["r²SCAN+rVV10 single point with electric field gradients (18 atoms, 96 k-points, spin-polarised): 42 s on 16 vCPUs (Intel Xeon).", "r²SCAN+rVV10 single point (18 atoms, 96 k-points, spin-polarised): 51 s on 16 vCPUs (Intel Xeon).", "Together these used 25 vCPU-minutes."]}}